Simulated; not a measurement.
{"material": "amorphous SiO₂/largely crystalline HfO₂ with an oxide layer of 75% Tm and 25% In", "family": "dipole layers between amorphous silica and largely crystalline hafnia", "design": {"dopant": "Tm", "codopant": "In", "share": 25}, "added_cations_1e14_per_cm2": {"In": 1.81, "Tm": 5.44}, "method": "Learned potentials made this structure. NEP89 quenched the two films, and PET-MAD relaxed them, and then, with every mass set to 25 u, melted the middle of the stack at 5000 K, held it at 3200 K for 4.5 ps, cooled it to 1400 K in 9 ps and then to 100 K, and relaxed it. r²SCAN in our DFT code at 500 eV (PAW, Γ point, dipole correction) then relaxed it for up to 12 steps, towards 0.12 eV/Å. Atoms tagged 0 stayed where the potentials put them, and those tagged 2 moved as one body. The undoped stacks' and crystalline oxides' values were calculated beforehand in our DFT code, with the same PAW files. A threshold shift is the vacuum step of a blank, which is the same stack with a layer of HfO₂, less this stack's. The learned potential is poor for open 4f shells, so it melted Lu in place of Tm, and only the DFT relaxation tells the two apart. There Tm is trivalent, with its 4f electrons held in the core, so their levels are left out of the gap.", "check_against_measurements": "This method missed its check: for six elements, differences between mean shifts were 0.32 V off, where 0.25 was allowed and predicting no change gives 0.44. That supports a large change's direction, and not its size. The other quantities are unchecked. No measured shift was compared for In. No measured shift was compared for Tm.", "limits": "There is no silicon channel, gate metal or fixed charge, and the layer was put at the interface by hand. The potentials have no explicit long-range electrostatics. PET-MAD's energies favour large dipoles more than r²SCAN's do, so it probably exaggerates differences between layers. The slab's free faces can set its gap. The melt's height is fixed by an assumed volume for each oxide, which the added thickness mostly repeats.", "note": "This is one small glass. Its step scatters from glass to glass by 0.6 to 1.2 V, depending on the layer, so only the mean of many is a prediction. A state's shares are as our DFT code divides it among the atoms, and another division would give other shares.", "caution": "Some of these results are doubtful; see the notes after them.", "zero_of_the_shifts": "The blank only adds HfO₂ to HfO₂, which should shift nothing, yet its vacuum step lies 0.26 ± 0.05 V from that of the stack with no layer, for an unknown cause. So the zero of these shifts is unsure by about that much, and those from the blank were mostly more negative than the measured ones. This layer's mean shift is negative from the blank and positive from the stack with no layer, so the calculation doesn't show which way it moves a threshold.", "threshold_shift_of_all_cells_V": {"mean": -0.171, "standard_error": 0.075, "cells": 128, "mean_from_the_stack_with_no_layer": 0.094}, "r2SCAN": {"vacuum_step_hafnia_less_silica_eV": -0.81, "slab_gap_eV": 3.467, "highest_filled_state_shares": {"O": 0.96, "Si": 0.0, "Hf": 0.04, "Tm": 0.0, "In": 0.0}, "lowest_empty_state_shares": {"O": 0.6, "Si": 0.06, "Hf": 0.04, "Tm": 0.03, "In": 0.26}, "threshold_shift_V": -0.361, "largest_force_left_eV_per_angstrom": 0.074, "dopants": {"In": {"effective_coordination_number": 4.29, "oxygen_bond_angstrom": 2.07, "share_of_its_oxygens_on_Si": 0.56, "share_of_its_oxygens_on_Hf": 0.44}, "Tm": {"effective_coordination_number": 5.31, "oxygen_bond_angstrom": 2.212, "share_of_its_oxygens_on_Si": 0.42, "share_of_its_oxygens_on_Hf": 0.65}}, "Si_O_Si_bridges": 39, "oxygens_on_one_Si": 18, "O_O_bonds": 0}, "structure_from_the_learned_potentials": {"cell_angstrom": [10.5, 10.5, 29.0], "elements": "O O O O O Si Si O O O O O O O Si O O Si O O O Si Si Si Si O O Si O O O Si O Si O O O O O O O Si O O O Si O Si O O Si Si O O Si O Si O O Si Si O O O Si O Si O O Si O Si Hf Hf Hf Hf Hf O O O O Hf O O Hf O Hf Hf Hf O O O O Hf O Hf O O O O O O O O O O O O O O O Hf Hf O Hf O Hf O O O Hf O Hf O O O O Hf O Hf O Hf Hf Hf O O O O O O O O O Hf Tm Tm O In In O Tm O O O Tm O O O Tm Tm O O O O", "tags": "11101111001111100001111010001011000001101101100001000001001011000110000121212121212221212211122211122221221121121221221211112211111121221221221111111111111111111111", "positions_angstrom": [[5.168, 2.628, 12.296], [2.596, 7.554, 10.342], [2.318, 4.844, 9.987], [6.349, 4.383, 5.73], [6.87, 9.058, 9.108], [0.292, 8.935, 13.502], [2.216, 6.119, 11.003], [6.649, 7.583, 11.942], [3.03, 7.819, 6.082], [0.044, 4.913, 8.46], [0.613, 6.283, 11.299], [7.696, 2.917, 12.381], [7.961, 0.21, 12.108], [8.538, 6.167, 11.245], [4.305, 1.399, 11.59], [4.617, 9.996, 6.25], [5.6, 1.878, 5.736], [1.66, 4.864, 8.517], [2.139, 3.711, 7.484], [0.587, 10.303, 12.668], [10.1, 8.979, 14.973], [6.433, 3.407, 11.512], [2.455, 8.863, 9.409], [7.954, 4.515, 5.994], [6.918, 6.307, 10.926], [3.749, 8.804, 8.431], [10.024, 2.492, 7.416], [2.183, 3.877, 5.863], [6.412, 2.803, 10.0], [4.959, 3.397, 7.809], [4.113, 5.804, 15.612], [1.528, 0.6, 11.542], [3.728, 3.622, 5.434], [8.817, 10.15, 6.13], [9.662, 0.844, 5.398], [1.021, 2.878, 5.268], [1.15, 9.013, 8.429], [3.091, 5.811, 12.286], [6.518, 6.511, 9.39], [2.187, 6.271, 7.921], [1.329, 4.932, 17.731], [4.962, 1.966, 15.998], [5.723, 0.973, 8.209], [9.686, 8.168, 9.849], [2.313, 10.109, 10.475], [6.803, 7.678, 8.281], [1.872, 5.429, 5.455], [10.202, 9.527, 8.913], [5.679, 7.827, 7.112], [6.179, 4.984, 11.431], [5.149, 3.364, 6.182], [10.038, 2.383, 5.788], [9.385, 9.998, 7.631], [8.171, 4.303, 7.609], [5.798, 0.552, 6.627], [4.074, 1.833, 10.038], [9.48, 3.697, 8.358], [8.848, 3.365, 5.248], [10.147, 0.171, 9.999], [4.233, 8.568, 6.917], [9.822, 7.183, 11.1], [9.074, 3.199, 9.789], [7.244, 10.468, 6.247], [8.555, 5.945, 5.478], [9.135, 7.288, 6.197], [2.945, 1.025, 12.428], [5.256, 2.306, 8.978], [8.223, 7.359, 7.556], [0.26, 7.228, 6.374], [1.817, 6.752, 6.41], [8.934, 8.699, 5.395], [8.965, 1.622, 16.265], [0.961, 1.412, 23.316], [5.143, 4.65, 19.692], [3.556, 3.162, 22.231], [10.26, 8.553, 19.621], [8.804, 6.662, 22.208], [3.736, 3.152, 20.117], [2.439, 4.911, 21.935], [3.743, 6.702, 20.125], [7.684, 4.913, 21.923], [2.928, 4.415, 16.391], [4.926, 3.166, 23.704], [7.368, 10.156, 23.741], [6.22, 1.41, 23.327], [4.072, 7.927, 17.715], [3.556, 6.664, 22.228], [7.567, 4.526, 15.666], [8.802, 10.162, 22.207], [2.113, 3.16, 23.752], [7.096, 8.213, 15.038], [3.58, 2.762, 15.653], [0.882, 2.02, 11.349], [6.221, 4.912, 23.324], [10.171, 3.162, 23.683], [0.965, 4.909, 23.318], [1.172, 9.483, 18.66], [4.811, 1.492, 17.523], [6.28, 6.358, 19.525], [4.966, 1.418, 21.746], [4.966, 8.412, 21.744], [7.37, 6.662, 23.739], [2.111, 6.662, 23.745], [3.776, 10.174, 20.058], [7.685, 8.411, 21.92], [10.213, 1.415, 21.726], [6.278, 2.955, 19.508], [9.003, 3.125, 20.022], [10.214, 8.416, 21.728], [9.107, 3.172, 15.903], [1.436, 7.491, 16.747], [6.222, 8.409, 23.323], [7.912, 7.033, 13.73], [7.369, 3.163, 23.741], [0.965, 8.413, 23.316], [6.867, 5.449, 14.055], [3.554, 10.165, 22.227], [4.925, 10.165, 23.699], [8.168, 0.772, 15.098], [2.11, 10.163, 23.748], [2.614, 6.688, 18.502], [8.949, 6.726, 20.016], [4.701, 1.388, 19.535], [4.372, 8.186, 14.62], [10.172, 6.663, 23.682], [4.925, 6.664, 23.704], [9.343, 8.212, 17.718], [5.32, 7.42, 16.216], [6.627, 5.845, 16.828], [0.971, 9.565, 16.697], [0.955, 6.823, 19.578], [0.158, 6.03, 16.358], [8.802, 3.163, 22.208], [7.905, 1.442, 19.552], [2.438, 1.414, 21.933], [10.213, 4.91, 21.73], [3.884, 5.011, 18.096], [2.44, 8.416, 21.935], [4.964, 4.917, 21.745], [8.981, 10.178, 20.036], [10.169, 10.168, 23.681], [7.684, 1.411, 21.93], [10.222, 0.655, 16.6], [7.78, 6.785, 18.322], [5.19, 8.6, 19.567], [6.822, 1.278, 13.558], [8.033, 1.242, 17.576], [6.767, 9.53, 11.016], [2.922, 6.656, 14.083], [9.685, 7.994, 12.604], [8.156, 9.492, 16.422], [5.208, 0.086, 11.959], [9.136, 6.036, 15.004], [6.254, 2.961, 15.627], [3.501, 10.032, 14.147], [6.32, 0.165, 19.617], [9.125, 5.365, 17.642], [2.452, 10.342, 15.831], [10.22, 4.912, 19.544], [9.339, 1.734, 11.14], [1.789, 8.342, 13.628], [5.13, 0.753, 14.891], [6.655, 8.416, 17.641], [1.538, 5.235, 15.117]]}, "structure_after_r2SCAN": {"cell_angstrom": [10.5, 10.5, 29.0], "elements": "O O O O O Si Si O O O O O O O Si O O Si O O O Si Si Si Si O O Si O O O Si O Si O O O O O O O Si O O O Si O Si O O Si Si O O Si O Si O O Si Si O O O Si O Si O O Si O Si Hf Hf Hf Hf Hf O O O O Hf O O Hf O Hf Hf Hf O O O O Hf O Hf O O O O O O O O O O O O O O O Hf Hf O Hf O Hf O O O Hf O Hf O O O O Hf O Hf O Hf Hf Hf O O O O O O O O O Hf Tm Tm O In In O Tm O O O Tm O O O Tm Tm O O O O", "tags": "11101111001111100001111010001011000001101101100001000001001011000110000121212121212221212211122211122221221121121221221211112211111121221221221111111111111111111111", "positions_angstrom": [[5.229, 2.665, 12.284], [2.594, 7.556, 10.331], [2.35, 4.824, 9.965], [6.349, 4.383, 5.73], [6.874, 9.072, 9.078], [0.398, 8.993, 13.409], [2.246, 6.102, 10.973], [6.695, 7.636, 11.907], [3.03, 7.819, 6.082], [0.044, 4.913, 8.46], [0.638, 6.245, 11.258], [7.753, 2.966, 12.34], [8.019, 0.215, 12.082], [8.569, 6.202, 11.244], [4.365, 1.45, 11.576], [4.617, 9.996, 6.25], [5.6, 1.878, 5.736], [1.66, 4.864, 8.517], [2.139, 3.711, 7.484], [0.636, 10.394, 12.613], [10.212, 9.036, 14.877], [6.479, 3.446, 11.484], [2.457, 8.863, 9.4], [7.954, 4.515, 5.994], [6.947, 6.339, 10.921], [3.749, 8.804, 8.431], [10.024, 2.492, 7.416], [2.183, 3.877, 5.863], [6.436, 2.824, 9.981], [4.959, 3.397, 7.809], [4.258, 5.864, 15.507], [1.616, 0.652, 11.5], [3.728, 3.622, 5.434], [8.817, 10.15, 6.13], [9.662, 0.844, 5.398], [1.021, 2.878, 5.268], [1.15, 9.013, 8.429], [3.152, 5.802, 12.228], [6.529, 6.516, 9.388], [2.187, 6.271, 7.921], [1.494, 4.995, 17.603], [5.115, 2.045, 15.88], [5.723, 0.973, 8.209], [9.7, 8.15, 9.803], [2.359, 10.114, 10.461], [6.803, 7.678, 8.281], [1.872, 5.429, 5.455], [10.202, 9.527, 8.913], [5.679, 7.827, 7.112], [6.207, 5.016, 11.418], [5.149, 3.364, 6.182], [10.038, 2.383, 5.788], [9.385, 9.998, 7.631], [8.171, 4.303, 7.609], [5.798, 0.552, 6.627], [4.098, 1.863, 10.031], [9.48, 3.697, 8.358], [8.848, 3.365, 5.248], [10.132, 0.166, 9.994], [4.233, 8.568, 6.917], [9.873, 7.18, 11.054], [9.085, 3.205, 9.793], [7.244, 10.468, 6.247], [8.555, 5.945, 5.478], [9.135, 7.288, 6.197], [3.004, 1.077, 12.402], [5.276, 2.317, 8.971], [8.223, 7.359, 7.556], [0.26, 7.228, 6.374], [1.817, 6.752, 6.41], [8.934, 8.699, 5.395], [9.201, 1.732, 16.12], [1.174, 1.57, 23.171], [5.339, 4.783, 19.549], [3.769, 3.321, 22.086], [10.447, 8.667, 19.489], [9.017, 6.82, 22.063], [3.937, 3.306, 19.98], [2.652, 5.069, 21.791], [3.928, 6.866, 19.962], [7.897, 5.071, 21.778], [3.096, 4.462, 16.282], [5.14, 3.325, 23.56], [7.582, 10.315, 23.596], [6.434, 1.569, 23.182], [4.247, 8.029, 17.546], [3.77, 6.822, 22.083], [7.714, 4.605, 15.534], [9.015, 10.32, 22.062], [2.326, 3.318, 23.607], [7.231, 8.324, 14.938], [3.748, 2.832, 15.488], [0.987, 2.061, 11.218], [6.434, 5.07, 23.18], [10.384, 3.32, 23.538], [1.178, 5.068, 23.173], [1.396, 9.525, 18.505], [4.974, 1.644, 17.417], [6.473, 6.494, 19.389], [5.179, 1.577, 21.601], [5.179, 8.571, 21.599], [7.583, 6.821, 23.594], [2.325, 6.821, 23.6], [3.977, 10.328, 19.914], [7.898, 8.57, 21.775], [10.426, 1.574, 21.581], [6.483, 3.114, 19.358], [9.197, 3.266, 19.882], [10.427, 8.574, 21.583], [9.299, 3.288, 15.752], [1.584, 7.534, 16.549], [6.436, 8.568, 23.178], [8.042, 7.131, 13.644], [7.582, 3.322, 23.596], [1.178, 8.572, 23.171], [6.982, 5.554, 13.964], [3.767, 10.324, 22.082], [5.138, 10.324, 23.554], [8.399, 0.886, 14.958], [2.324, 10.321, 23.604], [2.8, 6.802, 18.35], [9.144, 6.88, 19.873], [4.9, 1.534, 19.428], [4.532, 8.196, 14.461], [10.385, 6.822, 23.537], [5.138, 6.822, 23.559], [9.519, 8.355, 17.59], [5.491, 7.474, 16.081], [6.796, 5.918, 16.715], [1.127, 9.621, 16.564], [1.139, 6.932, 19.417], [0.323, 6.049, 16.206], [9.015, 3.321, 22.063], [8.114, 1.578, 19.416], [2.651, 1.573, 21.788], [10.426, 5.069, 21.585], [4.057, 5.117, 17.965], [2.653, 8.574, 21.79], [5.177, 5.075, 21.6], [9.202, 10.326, 19.882], [10.382, 10.326, 23.536], [7.898, 1.57, 21.785], [10.475, 0.789, 16.443], [7.971, 6.901, 18.195], [5.373, 8.736, 19.405], [6.926, 1.326, 13.527], [8.267, 1.352, 17.43], [6.813, 9.573, 10.978], [3.037, 6.705, 14.0], [9.794, 8.048, 12.518], [8.303, 9.621, 16.325], [5.254, 0.126, 11.948], [9.275, 6.106, 14.873], [6.417, 3.007, 15.461], [3.673, 10.046, 14.017], [6.525, 0.312, 19.462], [9.296, 5.469, 17.521], [2.639, 10.336, 15.71], [10.436, 5.019, 19.398], [9.418, 1.755, 11.166], [1.898, 8.4, 13.485], [5.284, 0.763, 14.858], [6.823, 8.512, 17.518], [1.693, 5.236, 14.988]]}, "notes_on_the_results": {"known_limit": "Where our DFT code holds a lanthanide's 4f shell in the core, it uses pslibrary's PAW files with an added f projector. That projector was set by agreement with VASP, so a repeat in VASP isn't wholly independent. "}, "run_times": ["melt and quench of 2 cells with the learned potential PET-MAD, 64 runs (164 atoms): 2,062 to 6,628 s each on 4 vCPUs (AMD EPYC, Intel Xeon).", "r²SCAN relaxation in our DFT code, 128 runs (164 atoms): 166 to 1,168 s each on 16 vCPUs (AMD EPYC, Intel Xeon).", "HSE06 single point in our DFT code, 4 runs (164 atoms): 522 to 1,091 s each on 16 vCPUs (AMD EPYC, Intel Xeon)."]}